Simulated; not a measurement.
{"formula": "MgNiO2", "space_group": "R-3m", "property": "electronic permittivity and Born charges", "method": {"name": "HSE06 perturbation theory, with the ions held, on the structure from r²SCAN+U (U = 2.4 eV on Ni), in its magnetic order", "program": "dft", "known_error": "In our tests of HSE06 on 15 magnetic insulators, beside four in which it gave no value or didn't finish, the electronic permittivity was typically 6% from the measured one, and no crystal's mean error was much over 10%, except in two compounds of Eu, whose values were 20 and 51% too high."}, "notes": ["The indices and the reflectance, at normal incidence, hold well below the gap and above the vibrations, and the polarisability is by Clausius and Mossotti's relation. A single permittivity is a mean over directions, and the single index and the reflectance follow from the mean electronic permittivity. The principal indices are listed lowest first, and the birefringence is their spread.", "Tensors have x along a and y in the plane of a and b, and a Born tensor is that of the atom at its site's listed position, with a row for each direction of the field.", "The structure's stability wasn't tested in HSE06.", "The remaining notes are on the crystal's structure and ground state.", "In our tests on oxides of divalent Mn or Ni, the gap in r²SCAN with a U was mostly too narrow, by up to 1.8 eV.", "r²SCAN+U can choose the wrong magnetic order, or give one to a crystal that really has none."], "structure": {"cell": {"a": 2.976, "c": 14.412}, "sites": [["Mg", "3a", 0, 0, 0], ["Ni", "3b", 0, 0, 0.5], ["O", "6c", 0, 0, 0.251]], "relaxed_in": "r²SCAN+U (U = 2.4 eV on Ni)", "starting_structure": "a calculated one from the Open Quantum Materials Database"}, "values": {"electronic_permittivity": 3.77, "refractive_index": 1.94, "principal_refractive_indices": [1.923, 1.952, 1.952], "birefringence": 0.029, "reflectance_below_the_gap": 0.103, "electronic_polarisability_Å3_per_formula_unit": 4.23, "electronic_permittivity_tensor": [[3.81, 0, 0], [0, 3.81, 0], [0, 0, 3.7]], "born_charges_e": [{"site": "Mg", "mean": 2.2, "tensor": [[2.05, 0, 0], [0, 2.05, 0], [0, 0, 2.48]]}, {"site": "Ni", "mean": 1.94, "tensor": [[2.08, 0, 0], [0, 2.08, 0], [0, 0, 1.65]]}, {"site": "O", "mean": -2.07}]}, "ground_state": {"method": "r²SCAN+U", "program": "dft", "energy_above_hull_meV_per_atom": 10, "magnetic_order": "antiferromagnetic"}, "run_times": {"this_property": ["HSE06 single point (8 atoms, 49 k-points, spin-polarised): 7 s on 16 vCPUs (Intel Xeon).", "HSE06 DFPT permittivity and Born charges with their ground state (8 atoms, 49 k-points, further k-points of its own for the field's response, spin-polarised): 77 s on 16 vCPUs (Intel Xeon).", "Together these used 22 vCPU-minutes."]}}